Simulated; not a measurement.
{"formula": "BaZn2(AsO4)2", "space_group": "P2_1/c", "property": "point defect", "of": {"defect": "K on Ba's site"}, "method": {"name": "DD-RSH-CAM supercell at one k-point, with the atoms held where r²SCAN left them after a search in PBEsol, and corrected for its size", "program": "VASP 6.6.1, with our DFT code for the band gap and the permittivities, and pydefect 0.10.1 for the correction", "known_error": "Four deep acceptors' levels were 0.4 to 1.2 eV deeper than measured."}, "notes": ["Charges from +1 to −1 were calculated, in a supercell of 104 atoms whose images lie 12.7 Å apart. There, at one mean-value k-point, away from Γ, VASP relaxed ten defect structures with PBEsol, and then, with r²SCAN, the best at each charge that the defect held. A relaxation stops, often at its first step in the second functional, once it is predicted to gain under 4 meV more in the first or 8 meV in the second, and that gain is counted. One that runs out of steps may have up to 50 meV left. The size correction (after Kumagai and Oba) uses a static permittivity of 7.2 to 7.5 by axis.", "VASP then ran DD-RSH-CAM on four of the defect's structures and on the perfect cell, with the atoms held. Those are the states that were stable in r²SCAN or might become so, and the hybrid hasn't tested any other charge. The valence-band top is the perfect cell's highest level, moved by r²SCAN's step from its k-point to the true top, and the gap of 7.9 eV is DD-RSH-CAM's by our DFT code. DD-RSH-CAM's share of exact exchange falls from 100% at short range to 35% at long range, which is the inverse of the crystal's electronic permittivity, and is half way between at 0.4 Å.", "This K has no valence electron left to give once the defect's charge is −1, so at +1 the further holes are on the host's atoms. Only the nearest neighbours are listed, so longer bonds may be left out.", "The remaining notes are on the crystal's structure and ground state.", "The gap in r²SCAN is typically 20 to 30% too narrow, by our tests."], "caution": "Some of these results are doubtful; see the notes after them.", "structure": {"cell": {"a": 8.831, "b": 10.027, "c": 9.405, "beta": 91.41}, "sites": [["Ba", "4e", 0.2491, 0.0855, 0.1097], ["Zn", "4e", 0.0804, 0.6857, 0.0568], ["Zn", "4e", 0.4291, 0.0758, 0.7194], ["As", "4e", 0.0598, 0.0861, 0.7431], ["As", "4e", 0.4476, 0.7007, 0.067], ["O", "4e", 0.0093, 0.0638, 0.3076], ["O", "4e", 0.06, 0.1958, 0.6081], ["O", "4e", 0.0547, 0.6308, 0.6226], ["O", "4e", 0.2364, 0.08, 0.8174], ["O", "4e", 0.282, 0.6424, 0.0018], ["O", "4e", 0.4195, 0.1942, 0.5594], ["O", "4e", 0.4383, 0.6381, 0.6206], ["O", "4e", 0.4903, 0.1032, 0.2959]], "relaxed_in": "r²SCAN", "starting_structure": "a measured one from the Crystallography Open Database"}, "values": {"host_band_gap_eV": 7.85, "stable_charges": [1, 0, -1], "transition_levels": [{"charges": "+1/0", "above_valence_band_eV": 2.11, "below_conduction_band_eV": 5.75}, {"charges": "0/-1", "above_valence_band_eV": 2.64, "below_conduction_band_eV": 5.21}]}, "ground_state": {"method": "r²SCAN", "program": "our DFT code", "energy_above_hull_meV_per_atom": 0, "magnetic_order": "none"}, "notes_on_the_results": {"notes": ["As the Fermi level rises through the gap, the defect's charge goes from +1 to 0, then −1. (+1/0) lies 2.11 eV above the valence-band top and 5.75 eV below the conduction-band bottom. (0/−1) lies 2.64 eV above the valence-band top and 5.21 eV below the conduction-band bottom.", "Counting from the valence-band top, the study from r²SCAN's energies, in HSE06's gap of 5.2 eV, has (+1/0) unsettled at 0.04 eV; (0/−1) at 1.49 eV. That puts (0/−1) 3.71 eV below HSE06's conduction-band bottom. That study's energy at a charge of 0 isn't plain r²SCAN's, whose self-interaction tends to spread a carrier. The trapped hole's energy is taken from its orbital, as calculated in the same structure without that carrier.", "At a charge of −1, it has 7 O at 2.74 to 2.89 Å, where Ba had 7 O at 2.72 to 2.86 Å. At a charge of 0, with one unpaired electron and 85% of the atoms' spin on one O, it has 7 O at 2.74 to 2.90 Å, where Ba had 7 O at 2.72 to 2.86 Å. At a charge of +1, it has 7 O at 2.70 to 2.89 Å, where Ba had 7 O at 2.72 to 2.86 Å, and 3 O atoms have moved 0.7 to 1.0 Å off their sites, and two O have formed a bond of 1.52 Å.", "At a charge of +1, DD-RSH-CAM leaves a force of 2.4 eV/Å, net of any in the perfect cell, on an atom, so that state might gain up to some tenths of an eV by relaxing. With self-interaction taken out, the study in r²SCAN traps a hole 1.49 eV from the valence-band top, at a charge of 0. Methods can differ by half an eV or more on such a carrier, even on one structure.", "In the study in r²SCAN, the last hole at a charge of +1 is bound hardly more deeply, if at all, than one that traps itself in the perfect crystal, which gains 0.83 eV with its self-interaction avoided. So it may belong or pass to the host, and that charge may not be stable. In our tests on nine oxides of Zn, Cd or main-group metals, DD-RSH-CAM's gap was always wider than the measured one, by 0.7 eV on average. So this gap may be too wide, and levels may lie nearer one edge or both than is given."]}, "run_times": {"this_property": ["Our DFT code, r²SCAN DFPT permittivity and Born charges with their ground state (52 atoms, 16 k-points, further k-points of its own for the field's response): 74 s on 16 vCPUs (AMD EPYC).", "Our DFT code, RPA@r²SCAN dielectric matrix at one q-point with its ground state (52 atoms, 1 k-point, 3,473 empty bands, 100 eV screening cutoff): 4.2 min on 16 vCPUs (AMD EPYC).", "Our DFT code, DD-RSH-CAM single point (52 atoms, 8 k-points): 5.3 min on 32 vCPUs (AMD EPYC).", "Our DFT code, r²SCAN single point (52 atoms, 16 k-points): 13 s on 16 vCPUs (AMD EPYC).", "Our DFT code, HSE06 single point (52 atoms, 8 k-points): 4.2 min on 32 vCPUs (AMD EPYC).", "Our DFT code, r²SCAN single point with band energies (52 atoms, 24 k-points, bands at 4 k-points): 19 s on 16 vCPUs (AMD EPYC).", "Our DFT code, r²SCAN DFPT Γ-point phonons, permittivity and Born charges with their ground state (52 atoms, 16 k-points, further k-points of its own for the field's response): 4.8 min on 16 vCPUs (AMD EPYC).", "pydefect, finite-size charge corrections, 21 runs: 2 to 3 s each on 4 vCPUs (AMD EPYC), summing to 48 s.", "Its runs, timed or not, include those on the perfect crystal, and the semilocal search for the defect's structures."]}}